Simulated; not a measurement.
{"formula": "ZnInGaSe4", "space_group": "I-4", "property": "band gap", "method": {"name": "HSE06, without phonons or spin–orbit coupling, but for the values that name the coupling", "program": "dft", "known_error": "In our tests on 150 semiconductors to which it gave 1 to 4 eV, HSE06 missed the measured gap by 0.3 eV on average, and was up to about 1 eV too narrow in ionic ones."}, "notes": ["The change that spin–orbit coupling makes to the gap is from HSE06 made self-consistent with it.", "In our tests on 16 gaps under 4 eV, HSE06 with the coupling was 0.2 eV narrower than measured on average, and it can be 1 eV narrower in an ionic crystal."], "values": {"band_gap_eV": 2.18, "gap_type": "direct", "valence_top_at": "Γ", "conduction_bottom_at": "Γ", "least_direct_gap_eV": 2.18, "band_gap_with_spin_orbit_eV": 2.04, "least_direct_gap_with_spin_orbit_eV": 2.04}, "structure": {"cell": {"a": 5.556, "c": 11.401}, "sites": [["Zn", "2a", 0, 0, 0], ["In", "2c", 0, 0.5, 0.25], ["Ga", "2b", 0, 0, 0.5], ["Se", "8g", 0.2193, 0.2733, 0.6261]], "relaxed_in": "r²SCAN+rVV10", "starting_structure": "a calculated one, made by putting other elements into a structure from the Materials Project or the Crystallography Open Database and relaxing it with the learned potential PET-OMat"}, "ground_state": {"method": "r²SCAN+rVV10", "program": "dft", "energy_above_hull_meV_per_atom": 3, "band_gap_eV": 1.7, "magnetic_order": "none"}, "run_times": {"this_property": ["HSE06 single point (7 atoms, 4×4×4 k-mesh): 20 s on 16 vCPUs (AMD EPYC).", "r²SCAN+SOC single point with band energies (7 atoms, 32 k-points, with a search for the band edges over many further k-points): 15 s on 16 vCPUs (AMD EPYC).", "HSE06+SOC single point (7 atoms, 4×4×4 k-mesh): 1.7 min on 16 vCPUs (AMD EPYC).", "r²SCAN single point, 2 runs (7 atoms): 7 s (4×4×4 k-mesh) and 13 s (245 k-points) on 4 vCPUs (AMD EPYC).", "r²SCAN single point with band energies, 2 runs (7 atoms, 4×4×4 k-mesh): 8 s (bands at 3 k-points) and 13 s (bands at 49 k-points) on 4 vCPUs (AMD EPYC).", "Together these used 40 vCPU-minutes."]}}